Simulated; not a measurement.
{"formula": "Mg5Rh3", "space_group": "Cmmm", "property": "relaxed structure and formation energy", "method": {"name": "r²SCAN", "program": "dft", "known_error": "On alloys and other crystals with few anions or none in our tests, it missed measured formation enthalpies by 0.05 eV per atom and volumes by 1.5% on average. Its competing phases and elements may have used any of our builds. Put on one zero, their energies agreed within 0.13 meV per atom in nine of ten, but about one magnetic run in fifty ended in another state."}, "notes": ["A learned potential took the relaxation's first steps, and DFT finished it. No distortion of lower symmetry was looked for, except any that an order of spins or orbitals brings, so the crystal may be unstable against one.", "The hull is built from a list of measured and predicted phases of these elements, in the same method. Most of those were relaxed by a learned potential and then loosely by DFT, which in a few left the potential's cell as it was.", "In our tests the cohesive energies of 22 transition metals missed by 0.4 eV per atom on average, and a compound carries its elements' errors in proportion.", "The states at the Fermi level are averaged over about 0.1 eV.", "A label such as Mg1 counts that element's sites, in the structure's order.", "The formation energy is relative to hcp Mg and fcc Rh."], "structure": {"cell": {"a": 6.579, "b": 8.713, "c": 4.406}, "sites": [["Mg", "2a", 0, 0, 0], ["Mg", "4e", 0.25, 0.25, 0], ["Mg", "4h", 0.2828, 0, 0.5], ["Rh", "2b", 0.5, 0, 0], ["Rh", "4j", 0, 0.2303, 0.5]], "relaxed_in": "r²SCAN", "before_relaxation": {"source": "a calculated one from the Alexandria database", "space_group": "Cmmm", "cell": {"a": 6.63, "b": 8.788, "c": 4.446}, "sites": [["Mg", "2a", 0, 0, 0], ["Mg", "4e", 0.25, 0.25, 0], ["Mg", "4h", 0.2827, 0, 0.5], ["Rh", "2b", 0.5, 0, 0], ["Rh", "4j", 0, 0.2293, 0.5]]}}, "values": {"formation_energy_eV_per_atom": -0.412, "energy_above_hull_meV_per_atom": 28, "cohesive_energy_eV_per_atom": 3.52, "band_gap_eV": 0.0, "states_at_fermi_level_per_eV_per_atom": 0.22, "unenhanced_sommerfeld_coefficient_mJ_per_K2_per_mol_of_atoms": 0.51, "density_g_per_cm3": 5.66, "volume_Å3_per_atom": 15.78, "magnetic_order": "none", "dimensions_of_bonding": 3, "is_polar": false, "nearest_neighbours_Å": {"Mg–Rh": 2.63, "Mg–Mg": 2.73}, "neighbours": {"Mg1": "8 Mg (4 at 2.73 and 4 at 2.88 Å) and 4 Rh at 2.98 Å", "Mg2": "6 Mg (2 at 2.73 and 4 at 3.11 Å) and 6 Rh (2 at 2.73 and 4 at 2.75 Å)", "Mg3": "6 Rh (2 at 2.63, 2 at 2.74 and 2 at 2.75 Å) and 7 Mg (1 at 2.86, 2 at 2.88 and 4 at 3.11 Å)", "Rh1": "8 Mg (4 at 2.63 and 4 at 2.73 Å) [cube]", "Rh2": "10 Mg (2 at 2.74, 6 at 2.75 and 2 at 2.98 Å)"}, "shortest_distances_of_other_pairs_Å": {"Rh–Rh": 3.22}, "lowest_mixture_of_other_formulas": [{"formula": "Mg3Rh2", "space_group": "I4/mmm", "share_of_atoms": 0.625, "formation_energy_eV_per_atom": -0.446, "structure_is_by_analogy": true}, {"formula": "Mg2Rh", "space_group": "I4/mmm", "share_of_atoms": 0.375, "formation_energy_eV_per_atom": -0.429, "structure_is_from": "the Materials Project"}], "energy_above_that_mixture_meV_per_atom": 28}, "notes_on_the_results": {"notes": ["Another structure of this formula, one from Alexandria in space group I4/mmm, lies 5 meV per atom below the crystal. That structure has a formation energy of −0.417 eV per atom and 15.9 Å³ per atom, and is listed with 8 atoms in its primitive cell. On its own mesh of k-points, that structure's gap is zero in r²SCAN.", "No lower state came from starting with parallel spins."]}, "run_times": {"relaxation_and_ground_state": ["The learned potential PET-MAD, first guess at the structure, which DFT may not use (8 atoms): 23 s on 4 vCPUs (Intel Xeon).", "r²SCAN single point, 5 runs (8 atoms): from 12 s (90 k-points, spin-polarised) to 28 s (672 k-points) on 4 vCPUs (Intel Xeon), summing to 84 s.", "r²SCAN relaxation (8 atoms, 288 k-points, 5 steps): 10 s on 16 vCPUs (Intel Xeon).", "r²SCAN single point with band energies (8 atoms, 360 k-points, bands at 275 k-points): 7 s on 16 vCPUs (Intel Xeon).", "Together these used 12 vCPU-minutes."]}}